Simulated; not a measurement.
{"formula": "HoTmO2(OH)2", "space_group": "Pm", "property": "relaxed structure and formation energy", "method": {"name": "r²SCAN", "program": "our DFT code", "known_error": "On compounds of trivalent lanthanides with 4f in the core in our tests, it missed measured volumes by 1.5% and five formation enthalpies by 0.1 eV per atom on average. Its competing phases and elements may have used any of our builds. Put on one zero, their energies agreed within 0.13 meV per atom in nine of ten, but about one magnetic run in fifty ended in another state."}, "notes": ["A learned potential took the relaxation's first steps, and DFT finished it. No distortion of lower symmetry was looked for, except any that an order of spins or orbitals brings, so the crystal may be unstable against one.", "The hull is built from a list of measured and predicted phases of these elements, in the same method. Most of those were relaxed by a learned potential and then loosely by DFT, which in a few left the potential's cell as it was.", "The formation energy leaves out zero-point energy, which matters with so much hydrogen.", "A label such as O1 counts that element's sites, in the structure's order.", "Our list of phases has no other structure of this formula, so none was compared.", "Ho and Tm are calculated as trivalent, with their 4f electrons held in the core, so those moments and levels are left out. Their PAW files are pslibrary's, regenerated with an added f projector that was set by agreement with VASP.", "Holding 4f in the core leaves false steps in formation energy from one lanthanide to the next. In our tests against measurement, and relative to La₂O₃, the sesquioxides in plain r²SCAN are bound too weakly by 0.4 eV for each Pr, 0.25 for Nd and 0.1 for Sm, and too strongly by up to 0.1 for Tb to Er and 0.2 for Tm. Gd's and Lu's, with 4f in the valence, are 0.15 and 0.2 too weak on that scale. The steps are smaller in alloys. The energy above the hull mostly cancels these steps. A frozen 4f shell overstates the lanthanides' contraction. In our r²SCAN tests against measured cells, insulators' volumes were typically 2% too large with Pr or Nd and 1 to 2% too small with Dy to Tm, against 0.5% too large with Y, La or Lu. Tm's empty 4f level may really lie below the conduction band, and narrow the gap.", "The gap in r²SCAN is usually too narrow, unless a real 4f level lies inside it."], "values": {"formation_energy_eV_per_atom": -2.929, "energy_above_hull_meV_per_atom": 1, "band_gap_eV": 4.71, "gap_is_direct": false, "least_direct_gap_eV": 4.77, "density_g_per_cm3": 7.85, "volume_Å3_per_atom": 10.57, "magnetic_order_without_4f_moments": "none", "dimensions_of_bonding": 3, "is_polar": true, "nearest_neighbours_Å": {"O–H": 0.96, "Tm–O": 2.22, "Ho–O": 2.24}, "neighbours": {"Ho": "7 O at 2.24 to 2.42 Å", "Tm": "7 O at 2.22 to 2.40 Å", "O1": "1 H at 0.96 Å, 1 Ho at 2.34 Å and 2 Tm at 2.40 Å", "O2": "2 Tm at 2.22 Å and 2 Ho at 2.25 and 2.28 Å", "O3": "2 Tm at 2.24 and 2.27 Å and 2 Ho at 2.24 Å", "O4": "1 H at 0.96 Å, 1 Tm at 2.31 Å and 2 Ho at 2.42 Å", "H1 and H2": "1 O at 0.96 Å, facing 2 O at 2.40 to 2.42 Å (O–H···O 122 to 124°)"}, "shortest_distances_of_other_pairs_Å": {"Ho–Tm": 3.47, "Ho–Ho": 3.58, "Tm–Tm": 3.58}, "lowest_mixture_of_other_formulas": [{"formula": "HoO(OH)", "space_group": "P2_1/m", "share_of_atoms": 0.5, "formation_energy_eV_per_atom": -2.914, "structure_is_from": "the Materials Project"}, {"formula": "TmO(OH)", "space_group": "P2_1/m", "share_of_atoms": 0.5, "formation_energy_eV_per_atom": -2.946, "structure_is_by_analogy": true}], "energy_above_that_mixture_meV_per_atom": 1}, "structure": {"cell": {"a": 4.257, "b": 3.578, "c": 5.878, "beta": 109.16}, "sites": [["Ho", "1a", 0, 0, 0], ["Tm", "1b", 0.3343, 0.5, 0.6223], ["O", "1a", 0.4187, 0, 0.3759], ["O", "1a", 0.4321, 0, 0.8599], ["O", "1b", 0.8986, 0.5, 0.7559], ["O", "1b", 0.9195, 0.5, 0.2518], ["H", "1a", 0.653, 0, 0.3986], ["H", "1b", 0.6882, 0.5, 0.2384]], "relaxed_in": "r²SCAN", "before_relaxation": {"source": "a calculated one from the Open Quantum Materials Database", "space_group": "Pm", "cell": {"a": 4.265, "b": 3.563, "c": 5.873, "beta": 109.65}, "sites": [["Ho", "1a", 0, 0, 0], ["Tm", "1b", 0.3283, 0.5, 0.6196], ["O", "1a", 0.4172, 0, 0.378], ["O", "1a", 0.4306, 0, 0.8612], ["O", "1b", 0.8939, 0.5, 0.7515], ["O", "1b", 0.9127, 0.5, 0.2481], ["H", "1a", 0.6552, 0, 0.406], ["H", "1b", 0.6732, 0.5, 0.2159]]}}, "notes_on_the_results": {"notes": ["Through its 7 O, Ho shares edges with 2 Ho and 6 Tm, and corners with 2 Ho. Through its 7 O, Tm shares edges with 6 Ho and 2 Tm, and corners with 2 Tm.", "The formation energy is relative to hcp Ho (taken without spin, though weak 5d moments would lower that metal by about 20 meV per atom in r²SCAN with 4f frozen), hcp Tm (taken without spin, though weak 5d moments would lower that metal by about 25 meV per atom in r²SCAN with 4f frozen), O₂ molecules and H₂ molecules.", "No moments survive from a start with parallel spins.", "The band gap is indirect, from the zone-boundary point k = (0, 0, 0.5) to Γ. The least direct gap lies at Γ. Here k is in the reciprocal axes of the conventional cell."]}, "run_times": {"relaxation_and_ground_state": ["The learned potential PET-OMat, first guess at the structure, which DFT may not use (8 atoms): 12 s on 4 vCPUs (AMD EPYC).", "Our DFT code, r²SCAN single point, 2 runs (8 atoms): 14 s (96 k-points, spin-polarised) and 22 s (486 k-points) on 4 vCPUs (Intel Xeon).", "Our DFT code, r²SCAN relaxation (8 atoms, 96 k-points, 7 steps): 18 s on 4 vCPUs (Intel Xeon).", "Our DFT code, r²SCAN single point with band energies, 2 runs (8 atoms, 96 k-points): 10 s (bands at 10 k-points) and 24 s (bands at 177 k-points) on 4 vCPUs (Intel Xeon).", "Together these used 6.7 vCPU-minutes."]}}